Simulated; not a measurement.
{"film": "amorphous In–Ga–Zn oxide (In:Ga:Zn = 10:1:1)", "defect": "an oxygen vacancy", "method": "Plane-wave PAW DFT in VASP 6.6.1, with the potentials In_d, Ga_d_GW, Zn, O and H, at 450 eV, in a periodic amorphous cell of about 72 metal atoms, made self-consistent at the one k-point (¼, ¼, ¼). Each run begins with a rough one in PBEsol, which in a charged cell gives a BRMIX warning, as it starts from neutral atoms. Every run is a single point at a structure that r²SCAN relaxed in our DFT code, in a cell that a learned potential had quenched. A defect's structure is a minimum from a search about one site. It needn't be the lowest there, nor its charge the stable one. The cell has one defect for about 100 O, and a uniform background cancels any charge. Its O are matched to the perfect film's by the least movement, which also names any vacant site, and a distance from the defect is from the nearest of that site and its H. r²SCAN and LAK are meta-GGAs, and HSE06 is a screened hybrid. A shift is a core electron's binding energy, as XPS sees it, less its element's mean in the perfect cell. An initial-state shift has no hole, and is that of the depth of r²SCAN's 1s level, for the metals too. A shift with the hole comes from the cost in total energy of taking an electron from one atom's O 1s, In 3d, Ga 2p or Zn 2p shell and out of the cell, while the valence electrons relax, without spin, and the atoms and the other core electrons are held. That cost less the 1s level's depth is set against its mean over eight O, or two atoms of that metal, drawn at random from the perfect cell, and the difference is added to the initial-state shift. A defect's cell is aligned with the perfect one on the levels of the half of the atoms that lie furthest from the defect. The atoms described are any hydroxyl's O, the nearest metal to any H on metal and, where electrons are trapped, the nearby metal or pair of metals whose spheres gain most s electrons in r²SCAN. Beside an H, those must also match the metals that hold the electrons in our DFT code. If that leaves no O or no metal, the most changed one is added, which is that within 4 Å whose 1s level the defect moves most, up or down. In, Ga and Zn count as bonded to O within 2.65, 2.35 and 2.5 Å, and to H within 2.45, 2.2 and 2.25, and H to O within 1.3.", "film's_making": "The film is modelled by 7 cubic, periodic and stoichiometric cells of 177 atoms, with no surface and no hydrogen of their own. A learned potential cooled each from a melt, at 30 K/ps from 1,900 to 700 K, at no pressure. Most compositions were cooled more slowly, but those like this one then tend to crystallise. 1 more of this film's cells was dropped for beginning to crystallise. r²SCAN relaxed the cells to zero pressure, though a cube keeps a shear stress of about 1 GPa, and aged them: it put a vacancy (neutral, and +2) or a proton at each O, or a hydride beside each metal atom, relaxed, undid that and relaxed again, and kept any form that was over 0.04 eV lower with no O–O or metal–metal bond. A wider search can still find lower ones. A sputtered or ALD film isn't made so, and its structure may differ.", "known_errors": "An initial-state shift can have the wrong sign beside a defect: in our first 450 or so defects, r²SCAN's hole added 0.4 to 1.0 eV at a hydroxyl, and took 0.3 to 1.0 eV from a metal with trapped electrons, 0.2 ± 0.1 from a hydride's metal and 0.1 ± 0.2 from an O beside a vacancy. Beside a charged defect that was alone, with no free carriers, the shifts would be roughly 0.2 eV higher for each positive charge and lower for each negative one, which can be 100% of them, and that isn't added. The few drawn atoms leave the zero of the shifts with a hole unsure by about 0.04 eV, or 8% of a shift of 0.5 eV. In five defects' cells, a cutoff of 600 eV or four k-points moved r²SCAN's shifts by at most 0.01 eV, or 2% of their mean size. Between gases, such shifts were within about 5% of those of PySCF with all electrons, though each metal had only two or three gases. No larger cell was tried, and no second code has repeated a film.", "lab_check": "Against hydroxyls' measured O 1s shifts in eight crystalline hydroxides and oxyhydroxides, r²SCAN's were 14% (0.16 eV) off on average, mostly too small, which passes our bar of 25%. LAK's and HSE06's were 12% off. In amorphous InGaZnO₄, ZnGa₂O₄ and ZnAl₂O₄, seven separations of O 1s from a metal's line, less the same in that metal's own oxide, were 92% (0.23 eV) off in r²SCAN, which misses that bar, though the sources themselves scatter by 0.1 to 0.3 eV. The shifts of metal–metal bonds in GaSe and InSe had the right sign and were 33% too small, but are too few for a test. No shift at a vacancy or a hydride was checked.", "series": "XPS shifts: oxygen vacancies in amorphous In–Ga–Zn oxide (In:Ga:Zn = 10:1:1)", "cell": {"name": "cell 5, site 78", "atoms_with_no_defect": "In60 Ga6 Zn6 O105", "side_Å": 13.35, "film's_density_g/cm³": 6.57}, "charge": "+2", "metals_about_the_vacant_site_in_the_perfect_film": "In2Zn", "atoms_within_4_Å_of_the_defect_or_described_below,_by_their_numbers_in_this_cell,_xyz_in_Å": "the vacant site: 0.00 0.00 0.00; Zn 67: 0.09 0.72 -1.59; O 116: 0.49 -0.51 1.99; O 138: 0.47 2.09 0.12; In 59: -1.86 -1.53 -0.53; In 6: 1.88 1.06 1.40; O 110: -1.06 -0.77 -2.39; O 81: 1.55 -0.93 -2.11; O 78: -1.59 1.82 -2.12; O 166: 3.15 -0.47 0.84; O 88: -1.58 1.39 2.55; O 112: -2.40 -1.89 1.46; O 125: -3.35 0.01 -0.57; In 32: 2.86 -1.74 -0.73; O 127: -0.61 -3.21 -1.08; O 100: 1.34 1.87 -2.57; In 53: -1.13 3.02 1.27; In 7: 1.46 -2.19 2.49; Ga 65: -3.09 1.77 -1.07; In 9: -0.12 0.35 3.83; In 14: 0.19 -2.46 -2.96; In 42: -3.06 -0.09 2.40; O 172: 2.19 -3.15 0.78", "about_this_form": ["A wider search in r²SCAN has since found a lower form at this site and charge."], "atoms": [{"line": "O 1s of atom 138", "is": "the most changed O within 4 Å", "neighbours_(and_how_many_O_each_metal_has)": "In at 2.16 Å (5 O), In at 2.18 Å (5 O), Zn at 2.22 Å (5 O), In at 2.29 Å (6 O)", "from_the_defect_Å": 2.15, "in_the_perfect_film": "In at 2.07 Å (5 O), In at 2.19 Å (5 O), In at 2.19 Å (6 O)", "moved_from_there_Å": 0.94, "initial-state_shift_in_r²SCAN_eV": 0.69, "of_which_the_change_from_the_perfect_film_eV": 0.73, "shift_with_the_hole_eV": {"r²SCAN": 0.46, "LAK": 0.47, "HSE06": 0.47}}, {"line": "Zn 2p of atom 67", "is": "the most changed metal within 4 Å", "neighbours": "O at 1.96, 2.04, 2.08, 2.22 and 2.26 Å; nearest metal In at 2.99 Å", "from_the_defect_Å": 1.74, "in_the_perfect_film": "O at 1.90, 1.94, 2.02, 2.19 and 2.23 Å; nearest metal In at 2.93 Å", "moved_from_there_Å": 0.34, "initial-state_shift_in_r²SCAN_eV": 0.65, "of_which_the_change_from_the_perfect_film_eV": 1.01, "shift_with_the_hole_eV": {"r²SCAN": 0.63, "LAK": 0.67, "HSE06": 0.69}}], "other_atoms_within_4_Å": {"columns": "the atom (and its neighbours), its distance from the defect in Å, its initial-state shift in r²SCAN, and the change in that from the perfect film, in eV", "rows": ["O 116 (In3) 2.11 0.11 0.56", "In 59 (5 O, was 6 O) 2.47 0.33 0.28", "In 6 (5 O) 2.57 -0.03 -0.11", "O 110 (In3Zn) 2.72 0.31 0.56", "O 81 (In3Zn) 2.78 0.31 0.26", "O 78 (In2GaZn) 3.21 -0.10 0.17", "O 166 (In2Zn, was In3Zn) 3.30 -0.17 -0.62", "O 88 (In4) 3.31 0.06 0.05", "O 112 (In3, was In4) 3.38 0.41 0.11", "O 125 (In2Ga) 3.40 -0.03 0.33", "In 32 (5 O) 3.43 0.26 -0.39", "O 127 (In4) 3.44 0.52 0.08", "O 100 (In3Zn) 3.45 0.09 -0.03", "In 53 (5 O) 3.47 0.43 0.38", "In 7 (4 O, was 5 O) 3.63 0.39 0.21", "Ga 65 (4 O) 3.72 -0.21 0.10", "In 9 (6 O) 3.85 -0.18 0.26", "In 14 (6 O) 3.85 0.23 0.03", "In 42 (5 O) 3.89 0.17 -0.07", "O 172 (In4) 3.91 0.57 -0.07"]}, "initial-state_shifts_in_r²SCAN_of_the_cell's_104_O": {"mean_change_from_the_perfect_film_of_the_12_within_4_Å_eV": 0.18, "greatest_eV": {"here": 0.7, "at_the_same_sites_in_the_perfect_film": 0.67}, "number_over_+0.8_eV": {"here": 0, "at_the_same_sites_in_the_perfect_film": 0}}, "rough_addition_to_the_shifts_beside_the_defect_if_it_were_alone,_with_no_background_or_free_carriers,_as_a_point_charge_in_the_film's_calculated_static_permittivity_eV": 0.34, "mean_seconds_for_one_hole_on_16_vCPUs,_with_the_last_two_starting_from_r²SCAN's_orbitals": {"the start in PBEsol": 242, "r²SCAN": 399, "LAK": 455, "HSE06": 2568}, "run_times": ["r²SCAN ground state, with core levels and field gradients, in VASP, 2 runs (176 to 177 atoms): 521 to 831 s each on 16 vCPUs (AMD EPYC, Intel Xeon).", "single points with a core hole in r²SCAN, then LAK, then HSE06, in VASP, 2 runs (176 atoms): 3,454 to 3,876 s each on 16 vCPUs (AMD EPYC, Intel Xeon).", "LAK ground state, with core levels and field gradients, in VASP (176 atoms): 863 s on 16 vCPUs (AMD EPYC).", "HSE06 ground state, with core levels and field gradients, in VASP (176 atoms): 4,908 s on 16 vCPUs (Intel Xeon)."]}